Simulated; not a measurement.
{"material": "amorphous Nb₀.₉Si₀.₁O₂.₄₅ on monolayer MoSe₂", "family": "amorphous insulators on monolayer channels", "design": {"channel": "MoSe2", "host": "Nb", "guest": "Si", "share": 0.1, "nitrogen": 0}, "what": "one periodic stack of amorphous Nb₀.₉Si₀.₁O₂.₄₅ and monolayer MoSe₂, with two interfaces", "formula": "Mo12Nb30H8O85Se24Si3", "method": "A stack is periodic, with one perfect trigonal prismatic sheet of 12 formula units between the two faces of a film of the insulator. The film was melted and quenched alone by the learned potential PET-MAD, with every mass set to 25 u, and four hydrogens on each face, which extra anions balance (two H₂O in an oxide). Restraints kept it within 21 Å, the anions apart, and each hydrogen on an anion near its face. That potential, with D3's dispersion, laid the sheet on the film and set the stack's height. Then r²SCAN+rVV10 relaxed its atoms for up to about eight steps at Γ, and r²SCAN at one other k-point lined up the sheet and the film's middle by the potentials at their atoms. The insulator's edges are medians over 6 cells of the glass alone, which PET-MAD quenched and r²SCAN relaxed. They are from PBE0 with 1/ε∞ of exact exchange, in one snapshot of PET-MAD's zero-point and 300 K vibrations. The sheet is cut from the 2H crystal, as r²SCAN+rVV10 relaxes that. Its edges are the free sheet's in HSE06, each moved as spin–orbit coupling moves r²SCAN's. The code is our DFT code, but for the crystal, the spin–orbit shifts and the glass's ε∞, which are VASP's.", "check_against_measurements": {"summary": "This method failed its check, against 20 barriers for holes by photoemission on MoS₂ and WS₂ of one or more layers. A change of insulator was 1.31 eV off (root mean square), where 0.5 was allowed and predicting no change gives 1.28. The values were 1.0 eV off, and the worst, one each of TiO₂ and ZnO, 2.5 eV. Three changes of channel on silica were 0.95 eV off, against 0.57. Six conduction edges by internal photoemission were from 0.4 eV too low to 1.4 eV too high. These figures are from before hydrogen was tethered to the anions in the melt. The channel's gap, which the barrier for electrons subtracts, is unchecked, as are the density, the permittivity and the bonds.", "properties": {}}, "caveats": ["The barriers rest on the dipoles of the film's faces, which the potential and the assumed amount of hydrogen set, and the standard errors leave that out. The potential feels no long-range field, and nothing keeps a film unpolarised. So a stack's barriers are for the film's middle, between faces whose own can differ by 2 eV. An insulator that is grown on a sheet may meet it quite differently, and its screening of the sheet's gap isn't included.", "A stack has a gap if r²SCAN gives it over 0.3 eV at its one k-point. The others are averaged in, and the mean is unsound if they are the majority.", "By our own rule, a cell is partly crystallised if its cations' strongest Bragg peak is over half a perfect crystal's. Glassy ones have 0.15 to 0.4 of it, and some lie between.", "The hybrid's gaps of these glasses can miss those of real films by about 2 eV either way. Silica's is 9.9 eV against a measured 8.9 (Afanas'ev and Stesmans, 2000).", "The quick quench leaves defects in some films, such as molecules of water, or silicon with under four anions."], "this_stack": {"electron_barrier_ev": 0.315, "hole_barrier_ev": 3.105, "r2scan_gap_at_one_k_point_ev": 1.553}, "mean_of_all_stacks": {"electron_barrier_ev": -0.085, "hole_barrier_ev": 3.506, "percent_with_a_gap": 100.0}, "partly_crystallised": false, "strongest_bragg_peak_of_the_cations": 0.231, "closest_pair_across_without_hydrogen": {"atoms": "Se–O", "angstrom": 3.07}, "hydrogens_on_no_anion": 0, "oxygens_with_two_or_more_hydrogens": 1, "silicons_with_under_four_anions": 0, "quench_ps": 14.1, "structure_from_learned_potential": {"lattice_angstrom": [[11.46, 0.0, 0.0], [-5.73, 9.924, 0.0], [0.0, 0.0, 26.885]], "sites_fractional": [["Mo", 0.1742, 0.6675, 0.0618], ["Se", 0.8376, 0.3351, 0.9987], ["Se", 0.8367, 0.3332, 0.1215], ["Mo", 0.3379, 0.9999, 0.0608], ["Se", 0.0078, 0.6676, 0.0019], ["Se", 0.0043, 0.667, 0.1227], ["Mo", 0.1711, 0.1671, 0.0602], ["Se", 0.838, 0.8328, 0.999], ["Se", 0.8356, 0.833, 0.121], ["Mo", 0.3374, 0.5002, 0.0606], ["Se", 0.0049, 0.168, 0.9982], ["Se", 0.0043, 0.1687, 0.1208], ["Mo", 0.5039, 0.8333, 0.0604], ["Se", 0.1724, 0.5022, 0.999], ["Se", 0.1708, 0.4987, 0.1226], ["Mo", 0.5042, 0.3334, 0.0605], ["Se", 0.1709, 0.9994, 0.9991], ["Se", 0.1719, 0.0018, 0.1223], ["Mo", 0.6692, 0.6654, 0.0603], ["Se", 0.338, 0.3339, 0.9989], ["Se", 0.3372, 0.3331, 0.1219], ["Mo", 0.8377, 0.001, 0.0597], ["Se", 0.5037, 0.6666, 0.9987], ["Se", 0.5037, 0.6667, 0.122], ["Mo", 0.6704, 0.1668, 0.0601], ["Se", 0.3375, 0.8332, 0.9992], ["Se", 0.3398, 0.8352, 0.1228], ["Mo", 0.8364, 0.4998, 0.061], ["Se", 0.5034, 0.1665, 0.9988], ["Se", 0.5047, 0.1671, 0.122], ["Mo", 0.0055, 0.8349, 0.0612], ["Se", 0.6707, 0.4998, 0.9989], ["Se", 0.6695, 0.4997, 0.1224], ["Mo", 0.0049, 0.3351, 0.0601], ["Se", 0.6702, 0.9998, 0.9985], ["Se", 0.6716, 0.0007, 0.1213], ["O", 0.3958, 0.0007, 0.5925], ["O", 0.7865, 0.7977, 0.4525], ["O", 0.629, 0.6459, 0.5405], ["O", 0.9537, 0.067, 0.3943], ["O", 0.4856, 0.8696, 0.2713], ["Nb", 0.2614, 0.2135, 0.509], ["Si", 0.946, 0.9968, 0.2731], ["Nb", 0.491, 0.7765, 0.3257], ["O", 0.5707, 0.4856, 0.345], ["O", 0.1248, 0.2871, 0.6166], ["O", 0.728, 0.0707, 0.393], ["Nb", 0.8054, 0.0596, 0.7166], ["O", 0.9898, 0.0185, 0.2153], ["O", 0.7233, 0.5521, 0.272], ["O", 0.0554, 0.9042, 0.7454], ["Nb", 0.9147, 0.6391, 0.8311], ["O", 0.8521, 0.6993, 0.3613], ["O", 0.887, 0.6578, 0.899], ["Nb", 0.348, 0.6094, 0.8099], ["O", 0.9621, 0.3055, 0.3498], ["O", 0.8055, 0.938, 0.7718], ["O", 0.2763, 0.3807, 0.6985], ["O", 0.6028, 0.8953, 0.4597], ["Nb", 0.077, 0.2061, 0.3449], ["O", 0.1438, 0.2744, 0.4904], ["O", 0.6369, 0.4445, 0.5129], ["O", 0.8369, 0.7171, 0.7985], ["O", 0.875, 0.1838, 0.6642], ["O", 0.3555, 0.9987, 0.773], ["O", 0.16, 0.7034, 0.7213], ["O", 0.5365, 0.5309, 0.4347], ["O", 0.053, 0.5768, 0.3695], ["O", 0.1846, 0.4605, 0.7797], ["O", 0.8797, 0.9565, 0.683], ["Si", 0.4857, 0.7787, 0.7081], ["Nb", 0.7338, 0.3179, 0.7663], ["O", 0.3768, 0.9539, 0.4663], ["O", 0.7669, 0.4091, 0.7087], ["O", 0.3616, 0.4224, 0.814], ["Nb", 0.6512, 0.3131, 0.6448], ["Nb", 0.5943, 0.5432, 0.693], ["Nb", 0.5375, 0.9922, 0.4302], ["O", 0.4041, 0.2764, 0.4617], ["Nb", 0.8721, 0.8457, 0.7355], ["O", 0.4068, 0.7545, 0.7609], ["O", 0.632, 0.19, 0.4375], ["O", 0.5564, 0.6769, 0.287], ["O", 0.2728, 0.9673, 0.6885], ["O", 0.0849, 0.0711, 0.3064], ["O", 0.3722, 0.7333, 0.6636], ["O", 0.1744, 0.049, 0.4657], ["O", 0.8396, 0.5963, 0.4606], ["O", 0.9188, 0.3266, 0.4465], ["O", 0.5573, 0.1528, 0.6793], ["O", 0.8867, 0.0927, 0.2937], ["O", 0.6756, 0.0876, 0.234], ["O", 0.131, 0.5274, 0.597], ["O", 0.3196, 0.6293, 0.3374], ["O", 0.8502, 0.0531, 0.4845], ["Nb", 0.1907, 0.3036, 0.7609], ["Nb", 0.681, 0.6101, 0.4778], ["O", 0.6181, 0.93, 0.7025], ["O", 0.6888, 0.5147, 0.6298], ["O", 0.1656, 0.3583, 0.3038], ["O", 0.7779, 0.1816, 0.761], ["O", 0.2883, 0.6463, 0.8627], ["Nb", 0.1821, 0.6463, 0.6519], ["O", 0.0477, 0.4674, 0.6815], ["O", 0.4645, 0.8966, 0.3722], ["Nb", 0.6283, 0.36, 0.3075], ["O", 0.9353, 0.2759, 0.5546], ["O", 0.2122, 0.0975, 0.5624], ["Si", 0.5275, 0.5124, 0.8158], ["Nb", 0.4352, 0.3545, 0.3962], ["O", 0.1263, 0.2055, 0.8369], ["Nb", 0.8059, 0.2047, 0.2712], ["Nb", 0.9605, 0.232, 0.4938], ["O", 0.5528, 0.2373, 0.7742], ["O", 0.5099, 0.3421, 0.6894], ["O", 0.0929, 0.5457, 0.2658], ["O", 0.6071, 0.4735, 0.8572], ["Nb", 0.7808, 0.9395, 0.4202], ["Nb", 0.1274, 0.5035, 0.3235], ["O", 0.9442, 0.2971, 0.2231], ["O", 0.0937, 0.75, 0.8145], ["O", 0.2895, 0.1978, 0.7531], ["O", 0.8192, 0.3522, 0.6169], ["Nb", 0.5686, 0.4701, 0.5733], ["O", 0.0201, 0.1855, 0.7447], ["O", 0.7774, 0.6821, 0.7002], ["O", 0.7881, 0.4328, 0.3801], ["O", 0.5389, 0.6707, 0.7061], ["Nb", 0.2911, 0.3194, 0.6347], ["O", 0.8417, 0.8404, 0.2829], ["Nb", 0.1917, 0.8567, 0.753], ["O", 0.8004, 0.3847, 0.2692], ["Nb", 0.7823, 0.2667, 0.3944], ["O", 0.1528, 0.8592, 0.5412], ["O", 0.6898, 0.2154, 0.3269], ["O", 0.5123, 0.2815, 0.2619], ["O", 0.5437, 0.2883, 0.5898], ["O", 0.8457, 0.4554, 0.8138], ["O", 0.5886, 0.504, 0.7627], ["O", 0.3683, 0.3611, 0.5581], ["Nb", 0.9844, 0.3514, 0.6266], ["Nb", 0.1938, 0.9013, 0.4769], ["Nb", 0.927, 0.6228, 0.3996], ["O", 0.4635, 0.4984, 0.6322], ["O", 0.289, 0.1584, 0.65], ["O", 0.5342, 0.6547, 0.8269], ["Nb", 0.2427, 0.9718, 0.6103], ["O", 0.0873, 0.7722, 0.4299], ["Nb", 0.4004, 0.1474, 0.7215], ["O", 0.4884, 0.2488, 0.3652], ["O", 0.144, 0.7734, 0.6277], ["O", 0.2492, 0.2847, 0.3813], ["Nb", 0.7068, 0.6705, 0.3112], ["O", 0.6595, 0.8152, 0.3656], ["H", 0.0155, 0.3898, 0.2292], ["H", 0.846, 0.4564, 0.2454], ["H", 0.929, 0.947, 0.1935], ["H", 0.5534, 0.9547, 0.2537], ["H", 0.0341, 0.1758, 0.8458], ["H", 0.1855, 0.266, 0.8621], ["H", 0.9413, 0.6621, 0.9275], ["H", 0.6163, 0.5126, 0.8896]]}, "structure_after_r2scan": {"lattice_angstrom": [[11.46, 0.0, 0.0], [-5.73, 9.924, 0.0], [0.0, 0.0, 26.885]], "sites_fractional": [["Mo", 0.1833, 0.6681, 0.0599], ["Se", 0.8466, 0.3352, 0.9968], ["Se", 0.8459, 0.3344, 0.1204], ["Mo", 0.3472, 0.0008, 0.0592], ["Se", 0.0173, 0.6687, 0.9996], ["Se", 0.0142, 0.6677, 0.1212], ["Mo", 0.1805, 0.168, 0.0588], ["Se", 0.8473, 0.8344, 0.9974], ["Se", 0.8456, 0.8339, 0.1198], ["Mo", 0.347, 0.5008, 0.0591], ["Se", 0.0143, 0.1692, 0.9968], ["Se", 0.0139, 0.17, 0.12], ["Mo", 0.5146, 0.8347, 0.0589], ["Se", 0.1817, 0.5023, 0.9972], ["Se", 0.1805, 0.5001, 0.1214], ["Mo", 0.5134, 0.3338, 0.0592], ["Se", 0.1807, 0.0011, 0.9972], ["Se", 0.1816, 0.0025, 0.1211], ["Mo", 0.6793, 0.6666, 0.0589], ["Se", 0.3473, 0.3346, 0.9971], ["Se", 0.3467, 0.3338, 0.121], ["Mo", 0.8473, 0.0023, 0.0585], ["Se", 0.5133, 0.6672, 0.997], ["Se", 0.5135, 0.6676, 0.1209], ["Mo", 0.6802, 0.1676, 0.0587], ["Se", 0.3478, 0.8344, 0.9974], ["Se", 0.3494, 0.8355, 0.1215], ["Mo", 0.8459, 0.5007, 0.0591], ["Se", 0.513, 0.1672, 0.9972], ["Se", 0.5142, 0.1675, 0.1211], ["Mo", 0.0149, 0.8359, 0.0595], ["Se", 0.679, 0.5001, 0.9972], ["Se", 0.6795, 0.5003, 0.1211], ["Mo", 0.0138, 0.336, 0.0587], ["Se", 0.6804, 0.0012, 0.9967], ["Se", 0.6813, 0.0016, 0.1206], ["O", 0.3911, 0.0032, 0.5952], ["O", 0.7886, 0.8002, 0.4537], ["O", 0.6227, 0.6448, 0.5403], ["O", 0.9541, 0.072, 0.3957], ["O", 0.4917, 0.8751, 0.2728], ["Nb", 0.26, 0.214, 0.5089], ["Si", 0.9523, 0.9948, 0.2731], ["Nb", 0.4917, 0.7787, 0.3266], ["O", 0.5689, 0.4855, 0.3454], ["O", 0.1203, 0.2875, 0.6167], ["O", 0.7255, 0.0691, 0.392], ["Nb", 0.8009, 0.0597, 0.7168], ["O", 0.9961, 0.0121, 0.2157], ["O", 0.7262, 0.5541, 0.2735], ["O", 0.0489, 0.8995, 0.7448], ["Nb", 0.9012, 0.6368, 0.8318], ["O", 0.8477, 0.6976, 0.3639], ["O", 0.8824, 0.6586, 0.8998], ["Nb", 0.3457, 0.612, 0.8094], ["O", 0.9507, 0.2988, 0.3471], ["O", 0.803, 0.942, 0.7719], ["O", 0.2732, 0.3791, 0.699], ["O", 0.6039, 0.8943, 0.4597], ["Nb", 0.0738, 0.2001, 0.3448], ["O", 0.1407, 0.2729, 0.4906], ["O", 0.6387, 0.4468, 0.5143], ["O", 0.8271, 0.7189, 0.7988], ["O", 0.8714, 0.1834, 0.6636], ["O", 0.346, 0.9972, 0.7744], ["O", 0.1539, 0.6999, 0.7216], ["O", 0.5396, 0.5315, 0.4352], ["O", 0.0474, 0.5693, 0.3703], ["O", 0.1821, 0.4628, 0.7786], ["O", 0.8753, 0.9559, 0.6832], ["Si", 0.4795, 0.7783, 0.7084], ["Nb", 0.7252, 0.3174, 0.7656], ["O", 0.3767, 0.9506, 0.4677], ["O", 0.7579, 0.4117, 0.7083], ["O", 0.358, 0.4228, 0.8145], ["Nb", 0.6449, 0.3131, 0.6452], ["Nb", 0.586, 0.5412, 0.6939], ["Nb", 0.5373, 0.9928, 0.4312], ["O", 0.4041, 0.2797, 0.4628], ["Nb", 0.866, 0.8448, 0.736], ["O", 0.4014, 0.7596, 0.7611], ["O", 0.6324, 0.1885, 0.4382], ["O", 0.556, 0.6778, 0.2879], ["O", 0.267, 0.965, 0.6897], ["O", 0.0891, 0.0666, 0.308], ["O", 0.3678, 0.7343, 0.6634], ["O", 0.177, 0.0482, 0.4666], ["O", 0.8398, 0.5951, 0.4616], ["O", 0.9214, 0.3286, 0.4447], ["O", 0.5522, 0.153, 0.68], ["O", 0.8988, 0.096, 0.2931], ["O", 0.6868, 0.0887, 0.2375], ["O", 0.1267, 0.5279, 0.5977], ["O", 0.3196, 0.632, 0.3385], ["O", 0.8467, 0.055, 0.4851], ["Nb", 0.1855, 0.3041, 0.7617], ["Nb", 0.6812, 0.6105, 0.4787], ["O", 0.6141, 0.9273, 0.7021], ["O", 0.6816, 0.5145, 0.6302], ["O", 0.1624, 0.3578, 0.3058], ["O", 0.7711, 0.1823, 0.7595], ["O", 0.2857, 0.6473, 0.8621], ["Nb", 0.1772, 0.6471, 0.6525], ["O", 0.0393, 0.4664, 0.6814], ["O", 0.4637, 0.8975, 0.3734], ["Nb", 0.6298, 0.3618, 0.3074], ["O", 0.9332, 0.2811, 0.5536], ["O", 0.2101, 0.0996, 0.5631], ["Si", 0.5234, 0.5134, 0.8162], ["Nb", 0.4353, 0.3537, 0.396], ["O", 0.1189, 0.2042, 0.8368], ["Nb", 0.8168, 0.2128, 0.2728], ["Nb", 0.9581, 0.234, 0.4933], ["O", 0.5442, 0.2368, 0.7742], ["O", 0.5011, 0.3399, 0.6891], ["O", 0.097, 0.551, 0.2667], ["O", 0.609, 0.4792, 0.8565], ["Nb", 0.7781, 0.9388, 0.4214], ["Nb", 0.1289, 0.5051, 0.3238], ["O", 0.9523, 0.3036, 0.2242], ["O", 0.0798, 0.7436, 0.8143], ["O", 0.2815, 0.1957, 0.7531], ["O", 0.8117, 0.3514, 0.6167], ["Nb", 0.5627, 0.4704, 0.5736], ["O", 0.0152, 0.1878, 0.7441], ["O", 0.7689, 0.6823, 0.7], ["O", 0.7833, 0.4312, 0.3812], ["O", 0.5267, 0.6653, 0.7085], ["Nb", 0.2855, 0.3182, 0.6349], ["O", 0.8428, 0.8408, 0.2851], ["Nb", 0.185, 0.8522, 0.7544], ["O", 0.8004, 0.386, 0.2678], ["Nb", 0.7814, 0.2656, 0.3932], ["O", 0.1514, 0.8609, 0.5418], ["O", 0.6895, 0.218, 0.3267], ["O", 0.5119, 0.2824, 0.2629], ["O", 0.5372, 0.2889, 0.5899], ["O", 0.8342, 0.4534, 0.8132], ["O", 0.5832, 0.5017, 0.7631], ["O", 0.3642, 0.3622, 0.5584], ["Nb", 0.9778, 0.351, 0.6266], ["Nb", 0.1936, 0.8989, 0.4775], ["Nb", 0.9254, 0.6208, 0.4005], ["O", 0.4578, 0.4978, 0.6328], ["O", 0.2822, 0.1556, 0.651], ["O", 0.5316, 0.657, 0.8258], ["Nb", 0.2366, 0.9723, 0.6115], ["O", 0.0867, 0.7691, 0.4309], ["Nb", 0.3926, 0.1459, 0.7218], ["O", 0.4895, 0.2481, 0.3665], ["O", 0.1375, 0.7726, 0.6282], ["O", 0.2497, 0.2828, 0.3809], ["Nb", 0.7059, 0.6712, 0.3122], ["O", 0.657, 0.8139, 0.3671], ["H", 0.0202, 0.3987, 0.2278], ["H", 0.8454, 0.4589, 0.2444], ["H", 0.9382, 0.9381, 0.194], ["H", 0.5627, 0.96, 0.2554], ["H", 0.0251, 0.155, 0.8462], ["H", 0.1741, 0.2515, 0.8652], ["H", 0.9449, 0.67, 0.9266], ["H", 0.6081, 0.5025, 0.8909]]}, "definitions": "The barrier for holes is the channel's valence edge less the insulator's, and that for electrons is the insulator's conduction edge less the channel's. By our own rule, the glass's valence edge passes over one filled level for every 20 anions, which in oxides usually puts it 0.2 to 0.7 eV under the highest, and with nitrogen can put it further. Its conduction edge passes over up to as many empty levels that are spread over fewer than ten atoms.", "run_times": ["r²SCAN and HSE06 on the channel in our DFT code, 2 runs (3 to 12 atoms): 10 to 58 s each on 16 vCPUs (AMD EPYC).", "melt, quench and vibrations of the glass with PET-MAD, 6 runs (100 atoms): 766 to 1,734 s each on 4 vCPUs (AMD EPYC, Intel Xeon).", "r²SCAN relaxation of the glass in our DFT code, 6 runs (100 atoms): 225 to 1,044 s each on 16 vCPUs (AMD EPYC, Intel Xeon).", "levels of the glass in our DFT code, once with HSE06 and twice with dielectric-dependent PBE0, 6 runs (100 atoms): 267 to 774 s each on 16 vCPUs (AMD EPYC, Intel Xeon).", "melt and quench of the film with PET-MAD, 16 runs (126 atoms): 2,004 to 3,536 s each on 4 vCPUs (AMD EPYC).", "relaxation of the sheet on the film with PET-MAD and D3, 16 runs (162 atoms): 391 to 1,200 s each on 4 vCPUs (AMD EPYC).", "r²SCAN+rVV10 relaxation of the stack in our DFT code, 16 runs (162 atoms): 89 to 270 s each on 16 vCPUs (AMD EPYC, Intel Xeon)."]}